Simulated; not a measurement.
{"formula": "RbMgAlSb2", "space_group": "C2/m", "property": "relaxed structure and formation energy", "method": {"name": "r²SCAN+rVV10", "program": "dft"}, "notes": ["A learned potential took the relaxation's first steps, and DFT finished it. No distortion of lower symmetry was looked for, except any that an order of spins or orbitals brings, so the crystal may be unstable against one.", "The values with spin–orbit coupling rest on a further run, with no atom moved. All the others leave it out.", "The hull is built from a list of measured and predicted phases of these elements, in the same method. Most of those were relaxed by a learned potential and then loosely by DFT, which in a few left the potential's cell as it was.", "A label such as Sb1 counts that element's sites, in the structure's order.", "The formation energy is relative to bcc Rb, hcp Mg, fcc Al and rhombohedral Sb.", "Our list of phases has no other structure of this formula, so none was compared.", "Without spin–orbit coupling, a narrow gap in r²SCAN+rVV10 of a compound of Sb, Te, Hg or Tl can be too wide as well as too narrow.", "With spin–orbit coupling a gap in r²SCAN+rVV10 is usually too narrow, so it needn't be nearer the real one than the gap without."], "values": {"formation_energy_eV_per_atom": -0.504, "energy_above_hull_meV_per_atom": 32, "cohesive_energy_eV_per_atom": 2.9, "band_gap_eV": 1.13, "gap_is_direct": false, "least_direct_gap_eV": 1.16, "density_g_per_cm3": 3.92, "volume_Å3_per_atom": 32.21, "magnetic_order": "none", "formation_energy_with_spin_orbit_eV_per_atom": -0.504, "band_gap_with_spin_orbit_eV": 0.96, "least_direct_gap_with_spin_orbit_eV": 1.04, "dimensions_of_bonding": 3, "is_polar": false, "nearest_neighbours_Å": {"Al–Sb": 2.69, "Mg–Sb": 2.8, "Rb–Sb": 3.73}, "neighbours": {"Rb": "7 Sb at 3.73 to 4.15 Å, 3 Mg (2 at 4.19 and 1 at 4.39 Å), 4 Al (2 at 4.30, 1 at 4.48 and 1 at 4.49 Å) and 3 Rb (1 at 4.34 and 2 at 4.47 Å)", "Mg": "4 Sb (2 at 2.80, 1 at 2.81 and 1 at 2.85 Å), 2 Al at 3.17 Å, 2 Mg at 3.43 Å and 2 Rb at 4.19 Å", "Al": "4 Sb (1 at 2.69, 2 at 2.73 and 1 at 2.81 Å) and 2 Mg at 3.17 Å", "Sb1": "2 Al at 2.69 and 2.81 Å, 3 Mg (2 at 2.80 and 1 at 2.85 Å) and 2 Rb at 3.73 Å", "Sb2": "2 Al at 2.73 Å, 1 Mg at 2.81 Å and 5 Rb (2 at 3.74, 1 at 3.86 and 2 at 4.15 Å)"}, "shortest_distances_of_other_pairs_Å": {"Al–Al": 3.82, "Sb–Sb": 3.96}, "lowest_mixture_of_other_formulas": [{"formula": "RbMgSb", "space_group": "P4/nmm", "share_of_atoms": 0.6, "formation_energy_eV_per_atom": -0.735, "structure_is_by_analogy": true}, {"formula": "AlSb", "space_group": "F-43m", "share_of_atoms": 0.4, "formation_energy_eV_per_atom": -0.238, "structure_is_from": "the Materials Project"}], "energy_above_that_mixture_meV_per_atom": 32}, "structure": {"cell": {"a": 14.617, "b": 4.474, "c": 11.54, "beta": 121.4}, "sites": [["Rb", "4i", 0.1729, 0, 0.1333], ["Mg", "4i", 0.3539, 0, 0.5788], ["Al", "4i", 0.0333, 0, 0.6835], ["Sb", "4i", 0.1562, 0, 0.5727], ["Sb", "4i", 0.4512, 0, 0.1712]], "relaxed_in": "r²SCAN+rVV10", "before_relaxation": {"source": "a calculated one from the Alexandria database", "space_group": "C2/m", "cell": {"a": 14.845, "b": 4.516, "c": 11.757, "beta": 121.01}, "sites": [["Rb", "4i", 0.1755, 0, 0.135], ["Mg", "4i", 0.3529, 0, 0.578], ["Al", "4i", 0.0306, 0, 0.6805], ["Sb", "4i", 0.1552, 0, 0.5722], ["Sb", "4i", 0.454, 0, 0.1746]]}}, "notes_on_the_results": {"notes": ["No moments survive from a start with parallel spins.", "The band gap is indirect, from a point near k = (0.5, 0, −0.17) to the zone-boundary point k = (1, 0, 0). The least direct gap lies at the zone-boundary point k = (1, 0, 0). Here k is in the reciprocal axes of the conventional cell."], "on_the_method": {"known_error": "On compounds with a large volume per atom in our tests, it missed measured formation enthalpies by 0.06 eV per atom and volumes by 1.7% on average. Its competing phases and elements may have used any of our builds. Put on one zero, their energies agreed within 0.13 meV per atom in nine of ten, but about one magnetic run in fifty ended in another state."}}, "run_times": {"relaxation_and_ground_state": ["The learned potential PET-MAD, first guess at the structure, which DFT may not use (10 atoms): 14 s on 4 vCPUs (Intel Xeon).", "r²SCAN+rVV10 single point, 2 runs (10 atoms): 4 s (20 k-points) and 9 s (30 k-points, spin-polarised) on 4 vCPUs (AMD EPYC).", "r²SCAN+rVV10 single point (10 atoms, 120 k-points): 5 s on 16 vCPUs (Intel Xeon).", "r²SCAN+rVV10 relaxation (10 atoms, 30 k-points, 6 steps): 9 s on 16 vCPUs (Intel Xeon).", "r²SCAN+rVV10 single point with band energies, 2 runs (10 atoms, 30 k-points): 5 s (bands at 50 k-points) and 10 s (bands at 82 k-points) on 16 vCPUs.", "r²SCAN+rVV10 single point with band energies (10 atoms, 30 k-points, bands at 20 k-points): 7 s on 4 vCPUs (AMD EPYC).", "r²SCAN+rVV10+SOC single point with band energies, 2 runs (10 atoms, 20 k-points): 8 s (bands at 10 k-points) and 12 s (with a search for the band edges over many further k-points) on 16 vCPUs (Intel Xeon).", "Together these used 15 vCPU-minutes."]}}